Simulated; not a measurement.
{"formula": "HfIrGa5", "space_group": "P4/mmm", "property": "relaxed structure and formation energy", "method": {"name": "r²SCAN", "program": "dft", "known_error": "On alloys and other crystals with few anions or none in our tests, it missed measured formation enthalpies by 0.05 eV per atom and volumes by 1.5% on average. Its competing phases and elements may have used any of our builds. Put on one zero, their energies agreed within 0.13 meV per atom in nine of ten, but about one magnetic run in fifty ended in another state."}, "notes": ["A learned potential took the relaxation's first steps, and DFT finished it. No distortion of lower symmetry was looked for, except any that an order of spins or orbitals brings, so the crystal may be unstable against one.", "The values with spin–orbit coupling rest on a further run, with no atom moved. All the others leave it out.", "The hull is built from a list of measured and predicted phases of these elements, in the same method. Most of those were relaxed by a learned potential and then loosely by DFT, which in a few left the potential's cell as it was.", "In our tests the cohesive energies of 22 transition metals missed by 0.4 eV per atom on average, and a compound carries its elements' errors in proportion.", "The states at the Fermi level are averaged over about 0.1 eV.", "A label such as Ga1 counts that element's sites, in the structure's order.", "The formation energy is relative to hcp Hf, fcc Ir and α-Ga.", "Our list of phases has no other structure of this formula, so none was compared."], "structure": {"cell": {"a": 4.226, "c": 6.603}, "sites": [["Hf", "1a", 0, 0, 0], ["Ir", "1b", 0, 0, 0.5], ["Ga", "1c", 0.5, 0.5, 0], ["Ga", "4i", 0, 0.5, 0.2922]], "relaxed_in": "r²SCAN", "before_relaxation": {"source": "a calculated one from the Alexandria database", "space_group": "P4/mmm", "cell": {"a": 4.265, "c": 6.682}, "sites": [["Hf", "1a", 0, 0, 0], ["Ir", "1b", 0, 0, 0.5], ["Ga", "1c", 0.5, 0.5, 0], ["Ga", "4i", 0, 0.5, 0.2918]]}}, "values": {"formation_energy_eV_per_atom": -0.44, "energy_above_hull_meV_per_atom": 19, "cohesive_energy_eV_per_atom": 4.39, "band_gap_eV": 0.0, "states_at_fermi_level_per_eV_per_atom": 0.33, "unenhanced_sommerfeld_coefficient_mJ_per_K2_per_mol_of_atoms": 0.77, "density_g_per_cm3": 10.13, "volume_Å3_per_atom": 16.85, "magnetic_order": "none", "formation_energy_with_spin_orbit_eV_per_atom": -0.432, "band_gap_with_spin_orbit_eV": 0.0, "states_at_fermi_level_with_spin_orbit_per_eV_per_atom": 0.33, "dimensions_of_bonding": 3, "is_polar": false, "nearest_neighbours_Å": {"Ir–Ga": 2.52, "Ga–Ga": 2.74, "Hf–Ga": 2.86}, "neighbours": {"Hf": "12 Ga (8 at 2.86 and 4 at 2.99 Å) and 2 Ir at 3.30 Å", "Ir": "8 Ga at 2.52 Å and 2 Hf at 3.30 Å", "Ga1": "8 Ga at 2.86 Å and 4 Hf at 2.99 Å [cuboctahedron]", "Ga2": "2 Ir at 2.52 Å, 7 Ga (1 at 2.74, 2 at 2.86 and 4 at 2.99 Å) and 2 Hf at 2.86 Å"}, "lowest_mixture_of_other_formulas": [{"formula": "HfGa3", "space_group": "I4/mmm", "share_of_atoms": 0.527, "formation_energy_eV_per_atom": -0.412, "structure_is_from": "the Materials Project"}, {"formula": "Ir4Ga9", "space_group": "I4_1/acd", "share_of_atoms": 0.429, "formation_energy_eV_per_atom": -0.486, "structure_is_by_analogy": true}, {"formula": "HfIrGa2", "space_group": "I4mm", "share_of_atoms": 0.044, "formation_energy_eV_per_atom": -0.752, "structure_is_by_analogy": true}], "energy_above_that_mixture_meV_per_atom": 19}, "notes_on_the_results": {"notes": ["The relaxed crystal is itself among the listed phases, one built by analogy with a form of HfCoGa₅.", "No lower state came from starting with parallel or opposed spins."]}, "run_times": {"relaxation_and_ground_state": ["The learned potential PET-MAD, first guess at the structure, which DFT may not use (7 atoms): 12 s on 4 vCPUs (AMD EPYC).", "r²SCAN single point, 10 runs: from 7 s (7 atoms, 72 k-points, spin-polarised) to 27 s (14 atoms, 144 k-points, spin-polarised, light settings) on 4 vCPUs (AMD EPYC), summing to 2.3 min.", "r²SCAN relaxation (7 atoms, 384 k-points, 5 steps): 13 s on 4 vCPUs (AMD EPYC).", "r²SCAN relaxation (7 atoms, 720 k-points, 5 steps): 10 s on 16 vCPUs (AMD EPYC).", "r²SCAN single point with band energies (7 atoms, 384 k-points, bands at 186 k-points): 16 s on 4 vCPUs (AMD EPYC).", "r²SCAN single point with density of states (7 atoms, 245 k-points, 1,960-point k-mesh for the density of states): 15 s on 4 vCPUs (AMD EPYC).", "r²SCAN+SOC single point with density of states (7 atoms, 245 k-points, 1,960-point k-mesh for the density of states): 20 s on 16 vCPUs (Intel Xeon).", "Together these used 21 vCPU-minutes."]}}